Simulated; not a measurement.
{"material": "bilayer KF(H₂O)₂", "family": "bilayers of layered halides, oxides and other crystals", "design": {"layer": "KF(H2O)2"}, "joint": "bilayer KF(H₂O)₂", "method": "Two layers in vacuum, at 0 K, with their atoms and lattice relaxed in r²SCAN+rVV10 (PAW, 500 eV, and 700 eV for the lattice). They are also pressed up to 1.2 Å closer and relaxed again, and the lower minimum is kept. Stiffnesses are those between the layers' centres of mass, with each plane of atoms free to move as a whole, and that for shear is the mean of two directions. The parted layers keep the joint's lattice. Where a crystal has two unlike gaps that alternate, only one is calculated. Band gaps are found on a k-mesh, where any spin–orbit shift is r²SCAN's, and any shift to HSE06 is interpolated from a mesh that may be coarser. Energies and forces have no spin–orbit coupling or dipole correction. No other stacking, magnetic order or charge-density wave is sought.", "check_against_measurements": {"summary": "The gap was compared with those of 43 bulk crystals (Crystallography Open Database), 36 of them with halogens outermost. On the 40 that gave a value it was 0.02 Å too wide on average, and 0.11 Å off in a change between two of them, against 1.0 Å for predicting none. Only three had gaps under 2 Å, which came out about 0.16 Å too narrow, and without them the error is 0.09 Å against 0.46. All but one had at most 8 atoms in a layer's cell, as only half of the list does. The comparison leaves out hydroxides, which are unchecked, and five layers with pnictogens outermost that had been compared earlier, one of which was 1.1 Å wider than its bulk crystal. The stiffnesses were compared with 13 crystals' each, nearly all from a bulk crystal's elastic constants or vibrations, which needn't be a bilayer's. A change in the shear stiffness was off by a factor of 2.3, against 2.7 for predicting none, and one in the normal stiffness by a factor of 2.6, which is no better than predicting none. Without that same pnictogen the factors are 1.5 and 1.9. The work of separation is unchecked.", "properties": {"gap between the layers": {"bar": "met", "least_change_taken_as_resolved": "0.35 Å"}}, "failed": {"normal stiffness": "an error in a change of 0.96 in the logarithm, against a bar of 0.25 and 0.88 for predicting no change"}}, "start": "The layers began as they lie in a library's structure of the crystal, in space group 26, which a learned potential had relaxed. Their gap began at 0.96 Å. Once relaxed, they were pressed 0.8 Å closer and relaxed again, which led to the same energy, within 0.002 J/m².", "spins": "The calculation has no spin polarisation.", "k_mesh": [14, 7], "values": {"normal_stiffness_GPa_per_nm": 104.3, "breathing_mode_per_cm": 65.1, "breathing_mode_share_of_rigid_motion": 0.59, "shear_stiffness_GPa_per_nm": 47.2, "shear_modes_per_cm": [44.5, 48.5], "gap_between_outermost_nuclei_angstrom": 0.321, "nearest_atoms": "H–F", "nearest_distance_angstrom": 1.7, "work_of_separation_J_per_m2": 0.778, "rigid_pull_angstrom_and_J_per_m2": [[-0.36, 0.2709], [-0.18, 0.0597], [0.0, 0.0], [0.18, 0.0457], [0.36, 0.1576], [0.54, 0.305], [0.72, 0.4653], [0.9, 0.6241], [1.08, 0.7727]], "one_layer_as_it_lies_in_the_joint": {"method": "HSE06 plus r²SCAN's spin–orbit shift", "band_gap_eV": 4.55}, "bilayer": {"method": "HSE06 plus r²SCAN's spin–orbit shift", "band_gap_eV": 6.1}}, "structure_before_relaxing": {"lattice_angstrom": [[4.1265, 0.0, 0.0], [0.0, 8.856, 0.0], [0.0, 0.0, 25.92]], "symbols": ["K", "K", "F", "O", "O", "O", "F", "O", "H", "H", "H", "H", "H", "H", "H", "H", "K", "K", "F", "O", "O", "O", "F", "O", "H", "H", "H", "H", "H", "H", "H", "H"], "positions_angstrom": [[2.063, 4.428, 10.926], [2.063, 8.856, 9.801], [0.0, 5.411, 12.48], [0.0, 3.51, 9.283], [2.063, 1.873, 11.906], [2.063, 6.301, 8.82], [0.0, 0.983, 8.246], [0.0, 7.938, 11.443], [0.0, 2.585, 8.94], [0.0, 4.098, 8.49], [2.847, 1.595, 12.445], [1.28, 1.595, 12.445], [2.847, 6.023, 8.282], [1.28, 6.023, 8.282], [0.0, 7.013, 11.787], [0.0, 8.526, 12.237], [2.063, 4.428, 16.119], [2.063, 8.856, 14.994], [0.0, 5.411, 17.674], [0.0, 3.51, 14.477], [2.063, 1.873, 17.1], [2.063, 6.301, 14.014], [0.0, 0.983, 13.44], [0.0, 7.938, 16.637], [0.0, 2.585, 14.133], [0.0, 4.098, 13.683], [2.847, 1.595, 17.638], [1.28, 1.595, 17.638], [2.847, 6.023, 13.475], [1.28, 6.023, 13.475], [0.0, 7.013, 16.98], [0.0, 8.526, 17.43]], "layer": [0, 0, 0, 0, 0, 0, 0, 0, 0, 0, 0, 0, 0, 0, 0, 0, 1, 1, 1, 1, 1, 1, 1, 1, 1, 1, 1, 1, 1, 1, 1, 1]}, "structure": {"lattice_angstrom": [[3.9877, 0.0, 0.0], [0.0, 7.9363, 0.0], [0.0, 0.0, 25.92]], "symbols": ["K", "K", "F", "O", "O", "O", "F", "O", "H", "H", "H", "H", "H", "H", "H", "H", "K", "K", "F", "O", "O", "O", "F", "O", "H", "H", "H", "H", "H", "H", "H", "H"], "positions_angstrom": [[1.994, 3.555, 10.707], [1.994, 8.111, 9.903], [0.0, 4.442, 12.164], [0.0, 3.88, 7.977], [1.994, 1.483, 12.292], [1.994, 5.672, 8.663], [0.0, 2.02, 9.522], [0.0, 6.983, 11.358], [0.0, 3.031, 8.592], [0.0, 3.565, 7.071], [2.764, 1.157, 12.8], [1.224, 1.157, 12.8], [2.753, 5.144, 8.35], [1.235, 5.144, 8.35], [0.0, 6.028, 11.571], [0.0, 7.41, 12.234], [1.994, 4.143, 16.017], [1.994, 7.523, 15.213], [0.0, 5.989, 16.398], [0.0, 3.014, 14.562], [1.994, 1.704, 17.257], [1.994, 5.451, 13.628], [0.0, 0.473, 13.756], [0.0, 7.848, 17.943], [0.0, 2.06, 14.349], [0.0, 3.442, 13.686], [2.753, 1.175, 17.57], [1.235, 1.175, 17.57], [2.764, 5.125, 13.12], [1.224, 5.125, 13.12], [0.0, 6.999, 17.328], [0.0, 7.533, 18.849]], "layer": [0, 0, 0, 0, 0, 0, 0, 0, 0, 0, 0, 0, 0, 0, 0, 0, 1, 1, 1, 1, 1, 1, 1, 1, 1, 1, 1, 1, 1, 1, 1, 1]}, "run_times": ["r²SCAN+rVV10 relaxation of the lattice in the DFT code, 3 runs (32 atoms): 953 to 2,218 s each on 16 vCPUs (AMD EPYC, Intel Xeon).", "r²SCAN+rVV10 relaxation, 5 runs (16 to 32 atoms): 210 to 698 s each on 16 vCPUs (AMD EPYC, Intel Xeon).", "r²SCAN+rVV10 single points, 28 runs (32 atoms): 67 to 665 s each on 16 vCPUs (AMD EPYC, Intel Xeon).", "r²SCAN+rVV10 band edges, 4 runs (16 to 32 atoms): 9 to 74 s each on 16 vCPUs (AMD EPYC, Intel Xeon).", "r²SCAN spin–orbit band edges, 2 runs (16 to 32 atoms): 26 to 156 s each on 60 vCPUs (AMD EPYC, Intel Xeon).", "HSE06 band edges, 2 runs (16 to 32 atoms): 122 to 652 s each on 16 vCPUs (AMD EPYC, Intel Xeon)."]}